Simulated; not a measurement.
{"formula": "Sc0.75Ti0.25Pd2In", "space_group": "Fm-3m", "property": "random alloy", "of": {"alloy": "Sc1-xTixPd2In", "x": 0.25}, "method": {"name": "r²SCAN on a special quasirandom cell of 64 atoms, at 0 K and without the entropy of mixing", "program": "The DFT code, and icet 4.0 for the arrangement", "known_error": "We have no test on such alloys, and in our tests on eight alloys of two metals, the mixing energy missed the measured or fitted one by 17 meV per atom on average, and by 48 in Cu–Au."}, "notes": ["Neither end member was found to have moments, and the cell was calculated without spin.", "The cell holds only 4 Ti atoms, so it is a rough stand-in for a random alloy.", "The distances are means over each shared site's 8 nearest atoms."], "structure": {"cell": {"a": 6.499}, "sites": [[{"Sc": 0.75, "Ti": 0.25}, "4a", 0, 0, 0], ["Pd", "8c", 0.25, 0.25, 0.25], ["In", "4b", 0.5, 0.5, 0.5]], "relaxed_in": "r²SCAN", "starting_structure": "one between the relaxed ScPd2In and Pd2TiIn, both begun in the structure of ScPd2In, which is a calculated one from the Materials Project"}, "values": {"mixing_energy_meV_per_atom": -2.2, "interaction_parameter_eV_per_shared_site": -0.047, "formation_energy_eV_per_atom": -0.818, "density_g_per_cm3": 9.03, "volume_Å3_per_atom": 17.16, "volume_above_vegards_law_percent": 0.0, "mean_nearest_neighbour_distances_Å": {"Sc–Pd": 2.84, "Ti–Pd": 2.75}}, "ground_state": {"method": "r²SCAN", "program": "dft", "energy_above_hull_meV_per_atom": 0}, "notes_on_the_results": {"notes": ["By a learned potential, Pd2TiIn would distort in this structure and gain 11 meV per atom. Its energy and volume leave that out, while the alloy's cell was free to distort, so the mixing energy may be too low, and the departure from Vegard's law may be the distortion's.", "The mixing energy takes the end members on the cell's own k-points, and would be −2.3 meV per atom with them on their usual meshes. In our tests on small cells of metals, the k-points left errors of up to 4 meV per atom in the mixing energy.", "The structure is the supercell's average, in ScPd2In's symmetry, and the atoms lie up to 0.16 Å from its sites. A learned potential took the relaxation's first steps, and DFT finished it.", "The formation energy is relative to hcp Sc (ferromagnetic in r²SCAN, unlike the real metal; the moments lower that metal by about 40 meV per Sc atom), ω-Ti (lower in r²SCAN than its usual form), fcc Pd (ferromagnetic in r²SCAN, unlike the real metal; the moments lower that metal by about 10 meV per Pd atom) and tetragonal In."]}, "run_times": {"this_property": ["r²SCAN single point, 7 runs: from 4 s (4 atoms, 8×8×8 k-mesh, light settings) to 9 s (8 atoms, 256 k-points, spin-polarised, light settings) on 4 vCPUs (AMD EPYC), summing to 45 s.", "r²SCAN relaxation, 2 runs (4 atoms, 4 steps): 8 s (8×8×8 k-mesh) and 13 s (15×15×15 k-mesh) on 4 vCPUs (AMD EPYC).", "r²SCAN single point with band energies (4 atoms, 9×9×9 k-mesh, bands at 108 k-points): 6 s on 4 vCPUs (AMD EPYC).", "The learned potential PET-MAD, first guess at the structure, which DFT may not use (4 atoms): 19 s on 4 vCPUs (AMD EPYC).", "r²SCAN single point, 12 runs: from 4 s (4 atoms, 8×8×8 k-mesh, light settings) to 17 s (8 atoms, 256 k-points, spin-polarised, light settings) on 4 vCPUs (AMD EPYC), summing to 99 s.", "r²SCAN single point, 3 runs: from 16 s (4 atoms, 1,536 k-points) to 3.8 min (64 atoms, 96 k-points) on 16 vCPUs (AMD EPYC), summing to 4.3 min.", "r²SCAN relaxation, 3 runs (4 atoms, 4 steps): from 9 s (8×8×8 k-mesh, spin-polarised) to 15 s (15×15×15 k-mesh) on 4 vCPUs (AMD EPYC), summing to 34 s.", "r²SCAN relaxation (64 atoms, 48 k-points, 7 steps): 7.7 min on 16 vCPUs (AMD EPYC).", "r²SCAN single point with band energies (4 atoms, 9×9×9 k-mesh, bands at 132 k-points): 8 s on 4 vCPUs (AMD EPYC).", "The learned potential PET-MAD, relaxations of the shaken end members, with the choice of their supercell (64 atoms): 1.7 min on 4 vCPUs (AMD EPYC).", "icet and the learned potential PET-MAD, search for a special quasirandom structure, and its relaxation to start DFT from (64 atoms): 88 s on 4 vCPUs (AMD EPYC).", "Together these used 3.7 vCPU-hours.", "Its runs, timed or not, include those on its pure end members."]}}